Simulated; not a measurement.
{"material": "amorphous Ga₀.₇Si₀.₃O₁.₆₅ on 4H-SiC", "family": "amorphous insulators on GaN and silicon carbide", "design": {"channel": "4H-SiC", "host": "Ga", "guest": "Si", "share": 0.3, "nitrogen": 0}, "what": "one periodic stack of amorphous Ga₀.₇Si₀.₃O₁.₆₅ and 4H-SiC(0001), with two interfaces", "formula": "Ga30C120H24O83Si133", "method": "Quenched from the melt with the learned potential PET-MAD, and partly relaxed in r²SCAN with the channel's inner planes held. The barriers use this stack's line-up, HSE06 edges for the channel, and dielectric-dependent PBE0 edges for the vibrating glass. The channel is two mirrored halves, whose backs are capped with hydrogen and face each other across a gap.", "check_against_measurements": {"summary": "Barriers for holes were compared with 18 photoemission values from three groups, mostly of simple oxides on GaN. A change of insulator within one group's values was 0.63 eV off, against 1.03 eV for predicting no change, but among the metal oxides alone it was hardly better than predicting no change. Barriers for electrons failed the same check (1.6 eV off, no better than no change), and oxynitrides, the interface's own dipole and the other properties are unchecked.", "properties": {"barrier for holes": {"bar": "missed, with an error in a change of 0.63 eV, where 0.5 was allowed and predicting no change gives 1.03", "least_change_taken_as_resolved": "0.65 eV"}}, "failed": {"barrier for electrons": "an error in a change of 1.63 eV, against a bar of 0.50 and 1.60 for predicting no change"}}, "known_limit": "Against 12 measured cases on GaN and SiC, ten of this method's conduction edges were within about 0.8 eV, as often high as low. MgO's was about 3 eV too low, and that of an oxide of Al and Ti 1.5 eV too high. So a change in the barrier for electrons between insulators was no better than predicting none.", "caveats": ["By our own rule, a cell is partly crystallised if its cations' strongest Bragg peak is over half a perfect crystal's. Glassy ones have 0.15 to 0.4 of it, and some lie between.", "The hybrid's gaps of these glasses can miss those of real films by about 2 eV either way. Silica's is 9.9 eV against a measured 8.9 (Afanas'ev and Stesmans, 2000), and MgO's barriers on GaN are 2.3 eV for holes and 0.1 for electrons, against a measured 1.2 and 2.8 (Supardan and colleagues, 2019)."], "quench_ps": 13.8, "partly_crystallised": false, "strongest_bragg_peak_of_the_cations": 0.182, "barriers_ev": {"electrons": 0.385, "holes": 2.513}, "r2scan_gap_at_one_k_point_ev": 2.946, "largest_force_left_ev_angstrom": 0.069, "structure_from_learned_potential": {"lattice_angstrom": [[9.228, 5.328, 0.0], [-9.228, 5.328, 0.0], [0.0, 0.0, 47.183]], "sites_fractional": [["Si", 0.9971, 0.5024, 0.5792], ["Si", 0.1677, 0.8407, 0.5812], ["Si", 0.9992, 0.0041, 0.583], ["Si", 0.1616, 0.3363, 0.582], ["Si", 0.3332, 0.6705, 0.5801], ["Si", 0.3331, 0.1724, 0.5834], ["Si", 0.4974, 0.5007, 0.5816], ["Si", 0.663, 0.8329, 0.5802], ["Si", 0.5, 0.0028, 0.5803], ["Si", 0.6675, 0.3366, 0.5796], ["Si", 0.8325, 0.668, 0.5797], ["Si", 0.8304, 0.1661, 0.5809], ["C", 0.1661, 0.6709, 0.5679], ["C", 0.3342, 0.0062, 0.568], ["C", 0.1656, 0.1703, 0.5689], ["C", 0.3305, 0.5013, 0.5681], ["C", 0.4989, 0.8354, 0.5666], ["C", 0.4986, 0.3352, 0.5683], ["C", 0.6645, 0.6672, 0.5678], ["C", 0.8319, 0.9998, 0.568], ["C", 0.6662, 0.1686, 0.5674], ["C", 0.8325, 0.5027, 0.5656], ["C", 0.9995, 0.8377, 0.5684], ["C", 0.9965, 0.3342, 0.5675], ["Si", 0.1667, 0.6677, 0.5275], ["Si", 0.3335, 0.0016, 0.5279], ["Si", 0.1665, 0.1673, 0.5284], ["Si", 0.3326, 0.4998, 0.5278], ["Si", 0.4998, 0.8336, 0.5271], ["Si", 0.4991, 0.3333, 0.5279], ["Si", 0.666, 0.6665, 0.5275], ["Si", 0.8334, 0.9998, 0.5278], ["Si", 0.6667, 0.1669, 0.5274], ["Si", 0.8331, 0.5004, 0.5266], ["Si", 0.0001, 0.8346, 0.5279], ["Si", 0.9993, 0.333, 0.5275], ["C", 0.1667, 0.5, 0.5142], ["C", 0.3333, 0.8333, 0.5142], ["C", 0.1667, 1.0, 0.5142], ["C", 0.3333, 0.3333, 0.5142], ["C", 0.5, 0.6667, 0.5142], ["C", 0.5, 0.1667, 0.5142], ["C", 0.6667, 0.5, 0.5142], ["C", 0.8333, 0.8333, 0.5142], ["C", 0.6667, 1.0, 0.5142], ["C", 0.8333, 0.3333, 0.5142], ["C", 0.0, 0.6667, 0.5142], ["C", 0.0, 0.1667, 0.5142], ["Si", 0.1667, 0.5, 0.4741], ["Si", 0.3333, 0.8333, 0.4741], ["Si", 0.1667, 1.0, 0.4741], ["Si", 0.3333, 0.3333, 0.4741], ["Si", 0.5, 0.6667, 0.4741], ["Si", 0.5, 0.1667, 0.4741], ["Si", 0.6667, 0.5, 0.4741], ["Si", 0.8333, 0.8333, 0.4741], ["Si", 0.6667, 1.0, 0.4741], ["Si", 0.8333, 0.3333, 0.4741], ["Si", 0.0, 0.6667, 0.4741], ["Si", 0.0, 0.1667, 0.4741], ["C", 0.1667, 0.6667, 0.4607], ["C", 0.3333, 0.0, 0.4607], ["C", 0.1667, 0.1667, 0.4607], ["C", 0.3333, 0.5, 0.4607], ["C", 0.5, 0.8333, 0.4607], ["C", 0.5, 0.3333, 0.4607], ["C", 0.6667, 0.6667, 0.4607], ["C", 0.8333, 0.0, 0.4607], ["C", 0.6667, 0.1667, 0.4607], ["C", 0.8333, 0.5, 0.4607], ["C", 0.0, 0.8333, 0.4607], ["C", 0.0, 0.3333, 0.4607], ["Si", 0.1667, 0.6667, 0.4207], ["Si", 0.3333, 0.0, 0.4207], ["Si", 0.1667, 0.1667, 0.4207], ["Si", 0.3333, 0.5, 0.4207], ["Si", 0.5, 0.8333, 0.4207], ["Si", 0.5, 0.3333, 0.4207], ["Si", 0.6667, 0.6667, 0.4207], ["Si", 0.8333, 0.0, 0.4207], ["Si", 0.6667, 0.1667, 0.4207], ["Si", 0.8333, 0.5, 0.4207], ["Si", 0.0, 0.8333, 0.4207], ["Si", 0.0, 0.3333, 0.4207], ["C", 1.0, 0.5, 0.4075], ["C", 0.1667, 0.8333, 0.4075], ["C", 0.0, 0.0, 0.4075], ["C", 0.1667, 0.3333, 0.4075], ["C", 0.3333, 0.6667, 0.4075], ["C", 0.3333, 0.1667, 0.4075], ["C", 0.5, 0.5, 0.4075], ["C", 0.6667, 0.8333, 0.4075], ["C", 0.5, 1.0, 0.4075], ["C", 0.6667, 0.3333, 0.4075], ["C", 0.8333, 0.6667, 0.4075], ["C", 0.8333, 0.1667, 0.4075], ["Si", 1.0, 0.5, 0.3674], ["Si", 0.1667, 0.8333, 0.3674], ["Si", 0.0, 0.0, 0.3674], ["Si", 0.1667, 0.3333, 0.3674], ["Si", 0.3333, 0.6667, 0.3674], ["Si", 0.3333, 0.1667, 0.3674], ["Si", 0.5, 0.5, 0.3674], ["Si", 0.6667, 0.8333, 0.3674], ["Si", 0.5, 1.0, 0.3674], ["Si", 0.6667, 0.3333, 0.3674], ["Si", 0.8333, 0.6667, 0.3674], ["Si", 0.8333, 0.1667, 0.3674], ["C", 0.1667, 0.6667, 0.354], ["C", 0.3333, 0.0, 0.354], ["C", 0.1667, 0.1667, 0.354], ["C", 0.3333, 0.5, 0.354], ["C", 0.5, 0.8333, 0.354], ["C", 0.5, 0.3333, 0.354], ["C", 0.6667, 0.6667, 0.354], ["C", 0.8333, 0.0, 0.354], ["C", 0.6667, 0.1667, 0.354], ["C", 0.8333, 0.5, 0.354], ["C", 0.0, 0.8333, 0.354], ["C", 0.0, 0.3333, 0.354], ["H", 0.1667, 0.6667, 0.3313], ["H", 0.3333, 0.0, 0.3313], ["H", 0.1667, 0.1667, 0.3313], ["H", 0.3333, 0.5, 0.3313], ["H", 0.5, 0.8333, 0.3313], ["H", 0.5, 0.3333, 0.3313], ["H", 0.6667, 0.6667, 0.3313], ["H", 0.8333, 0.0, 0.3313], ["H", 0.6667, 0.1667, 0.3313], ["H", 0.8333, 0.5, 0.3313], ["H", 0.0, 0.8333, 0.3313], ["H", 0.0, 0.3333, 0.3313], ["Si", 0.9951, 0.5021, 0.001], ["Si", 0.165, 0.8363, 0.0004], ["Si", 0.9973, 0.9996, 0.0004], ["Si", 0.1719, 0.3385, 0.9991], ["Si", 0.3294, 0.6678, 0.9992], ["Si", 0.3327, 0.1703, 0.0002], ["Si", 0.5018, 0.5046, 0.0006], ["Si", 0.6658, 0.8367, 0.9995], ["Si", 0.5008, 0.0064, 0.9994], ["Si", 0.663, 0.3333, 0.0004], ["Si", 0.8362, 0.6731, 0.0008], ["Si", 0.8346, 0.1694, 0.9996], ["C", 0.1631, 0.6683, 0.0133], ["C", 0.3329, 0.0025, 0.0128], ["C", 0.165, 0.169, 0.0124], ["C", 0.3341, 0.5035, 0.0135], ["C", 0.4971, 0.8361, 0.0123], ["C", 0.4993, 0.3353, 0.0139], ["C", 0.6692, 0.6713, 0.013], ["C", 0.8334, 0.0028, 0.0135], ["C", 0.6677, 0.17, 0.0136], ["C", 0.8295, 0.5019, 0.013], ["C", 0.0002, 0.836, 0.0146], ["C", 0.0028, 0.3374, 0.0122], ["Si", 0.1663, 0.667, 0.0534], ["Si", 0.3335, 0.0003, 0.0532], ["Si", 0.1663, 0.1674, 0.0531], ["Si", 0.3333, 0.5006, 0.0533], ["Si", 0.4994, 0.8338, 0.0528], ["Si", 0.4998, 0.3334, 0.0535], ["Si", 0.6673, 0.6678, 0.0533], ["Si", 0.8333, 0.0004, 0.0533], ["Si", 0.6666, 0.1669, 0.0534], ["Si", 0.8324, 0.5003, 0.0536], ["Si", 0.9998, 0.8337, 0.054], ["Si", 0.0009, 0.3339, 0.053], ["C", 0.1667, 0.5, 0.0666], ["C", 0.3333, 0.8333, 0.0666], ["C", 0.1667, 1.0, 0.0666], ["C", 0.3333, 0.3333, 0.0666], ["C", 0.5, 0.6667, 0.0666], ["C", 0.5, 0.1667, 0.0666], ["C", 0.6667, 0.5, 0.0666], ["C", 0.8333, 0.8333, 0.0666], ["C", 0.6667, 1.0, 0.0666], ["C", 0.8333, 0.3333, 0.0666], ["C", 0.0, 0.6667, 0.0666], ["C", 0.0, 0.1667, 0.0666], ["Si", 0.1667, 0.5, 0.1067], ["Si", 0.3333, 0.8333, 0.1067], ["Si", 0.1667, 1.0, 0.1067], ["Si", 0.3333, 0.3333, 0.1067], ["Si", 0.5, 0.6667, 0.1067], ["Si", 0.5, 0.1667, 0.1067], ["Si", 0.6667, 0.5, 0.1067], ["Si", 0.8333, 0.8333, 0.1067], ["Si", 0.6667, 1.0, 0.1067], ["Si", 0.8333, 0.3333, 0.1067], ["Si", 0.0, 0.6667, 0.1067], ["Si", 0.0, 0.1667, 0.1067], ["C", 0.1667, 0.6667, 0.1201], ["C", 0.3333, 0.0, 0.1201], ["C", 0.1667, 0.1667, 0.1201], ["C", 0.3333, 0.5, 0.1201], ["C", 0.5, 0.8333, 0.1201], ["C", 0.5, 0.3333, 0.1201], ["C", 0.6667, 0.6667, 0.1201], ["C", 0.8333, 0.0, 0.1201], ["C", 0.6667, 0.1667, 0.1201], ["C", 0.8333, 0.5, 0.1201], ["C", 0.0, 0.8333, 0.1201], ["C", 0.0, 0.3333, 0.1201], ["Si", 0.1667, 0.6667, 0.1601], ["Si", 0.3333, 0.0, 0.1601], ["Si", 0.1667, 0.1667, 0.1601], ["Si", 0.3333, 0.5, 0.1601], ["Si", 0.5, 0.8333, 0.1601], ["Si", 0.5, 0.3333, 0.1601], ["Si", 0.6667, 0.6667, 0.1601], ["Si", 0.8333, 0.0, 0.1601], ["Si", 0.6667, 0.1667, 0.1601], ["Si", 0.8333, 0.5, 0.1601], ["Si", 0.0, 0.8333, 0.1601], ["Si", 0.0, 0.3333, 0.1601], ["C", 1.0, 0.5, 0.1733], ["C", 0.1667, 0.8333, 0.1733], ["C", 0.0, 0.0, 0.1733], ["C", 0.1667, 0.3333, 0.1733], ["C", 0.3333, 0.6667, 0.1733], ["C", 0.3333, 0.1667, 0.1733], ["C", 0.5, 0.5, 0.1733], ["C", 0.6667, 0.8333, 0.1733], ["C", 0.5, 1.0, 0.1733], ["C", 0.6667, 0.3333, 0.1733], ["C", 0.8333, 0.6667, 0.1733], ["C", 0.8333, 0.1667, 0.1733], ["Si", 1.0, 0.5, 0.2135], ["Si", 0.1667, 0.8333, 0.2135], ["Si", 0.0, 0.0, 0.2135], ["Si", 0.1667, 0.3333, 0.2135], ["Si", 0.3333, 0.6667, 0.2135], ["Si", 0.3333, 0.1667, 0.2135], ["Si", 0.5, 0.5, 0.2135], ["Si", 0.6667, 0.8333, 0.2135], ["Si", 0.5, 1.0, 0.2135], ["Si", 0.6667, 0.3333, 0.2135], ["Si", 0.8333, 0.6667, 0.2135], ["Si", 0.8333, 0.1667, 0.2135], ["C", 0.1667, 0.6667, 0.2268], ["C", 0.3333, 0.0, 0.2268], ["C", 0.1667, 0.1667, 0.2268], ["C", 0.3333, 0.5, 0.2268], ["C", 0.5, 0.8333, 0.2268], ["C", 0.5, 0.3333, 0.2268], ["C", 0.6667, 0.6667, 0.2268], ["C", 0.8333, 0.0, 0.2268], ["C", 0.6667, 0.1667, 0.2268], ["C", 0.8333, 0.5, 0.2268], ["C", 0.0, 0.8333, 0.2268], ["C", 0.0, 0.3333, 0.2268], ["H", 0.1667, 0.6667, 0.2495], ["H", 0.3333, 0.0, 0.2495], ["H", 0.1667, 0.1667, 0.2495], ["H", 0.3333, 0.5, 0.2495], ["H", 0.5, 0.8333, 0.2495], ["H", 0.5, 0.3333, 0.2495], ["H", 0.6667, 0.6667, 0.2495], ["H", 0.8333, 0.0, 0.2495], ["H", 0.6667, 0.1667, 0.2495], ["H", 0.8333, 0.5, 0.2495], ["H", 0.0, 0.8333, 0.2495], ["H", 0.0, 0.3333, 0.2495], ["O", 0.1826, 0.8594, 0.6157], ["O", 0.678, 0.1687, 0.7515], ["O", 0.5894, 0.5792, 0.8725], ["O", 0.1024, 0.4879, 0.9122], ["O", 0.1695, 0.1726, 0.6593], ["Si", 0.5893, 0.981, 0.8457], ["O", 0.548, 0.9762, 0.8123], ["Ga", 0.4061, 0.1292, 0.8759], ["O", 0.4909, 0.5029, 0.6162], ["O", 0.3216, 0.9692, 0.6633], ["O", 0.5322, 0.6286, 0.8225], ["O", 0.8714, 0.8791, 0.8674], ["Ga", 0.8471, 0.7904, 0.6746], ["Ga", 0.3775, 0.4076, 0.9405], ["O", 0.6272, 0.8306, 0.773], ["O", 0.3366, 0.1804, 0.9658], ["O", 0.312, 0.9951, 0.8095], ["Ga", 0.0456, 0.4219, 0.7283], ["O", 0.8641, 0.9064, 0.7062], ["O", 0.2848, 0.7918, 0.7129], ["O", 0.9008, 0.1929, 0.723], ["O", 0.8553, 0.0891, 0.776], ["Si", 0.5987, 0.5541, 0.6888], ["O", 0.5155, 0.0311, 0.9644], ["O", 0.1771, 0.6669, 0.6591], ["O", 0.3925, 0.6236, 0.7564], ["O", 0.1884, 0.3556, 0.9633], ["O", 0.7883, 0.5172, 0.9102], ["O", 0.2072, 0.0251, 0.7606], ["O", 0.0197, 0.8538, 0.9175], ["Ga", 0.4356, 0.9324, 0.6905], ["Ga", 0.2525, 0.9151, 0.7384], ["Ga", 0.6807, 0.0072, 0.9488], ["O", 0.3358, 0.5049, 0.6569], ["Ga", 0.9975, 0.1695, 0.642], ["O", 0.9798, 0.5042, 0.614], ["O", 0.6508, 0.6846, 0.6636], ["Ga", 0.3225, 0.8333, 0.6374], ["Si", 0.2782, 0.1005, 0.7901], ["O", 0.5846, 0.34, 0.7349], ["Si", 0.259, 0.5671, 0.8971], ["O", 0.4495, 0.9789, 0.863], ["Ga", 0.355, 0.3369, 0.6475], ["O", 0.8323, 0.1663, 0.9654], ["Ga", 0.4146, 0.5139, 0.8517], ["O", 0.4684, 0.3281, 0.9199], ["Ga", 0.7863, 0.0247, 0.7019], ["O", 0.0035, 0.0124, 0.6179], ["O", 0.3605, 0.521, 0.9136], ["Si", 0.3797, 0.894, 0.8021], ["Ga", 0.8869, 0.7872, 0.7325], ["O", 0.0575, 0.7934, 0.7244], ["Ga", 0.5309, 0.6356, 0.7847], ["O", 0.402, 0.0504, 0.9125], ["Ga", 0.1751, 0.0041, 0.6455], ["Si", 0.3604, 0.5023, 0.7309], ["O", 0.4966, 0.8563, 0.659], ["Ga", 0.8171, 0.4961, 0.9456], ["O", 0.2155, 0.4631, 0.7147], ["O", 0.6633, 0.3369, 0.9647], ["O", 0.4339, 0.2471, 0.7845], ["O", 0.6915, 0.228, 0.6956], ["Ga", 0.6866, 0.7519, 0.8509], ["O", 0.6665, 0.8464, 0.9656], ["O", 0.5902, 0.9249, 0.7141], ["O", 0.824, 0.149, 0.6157], ["Si", 0.1929, 0.1791, 0.8438], ["Ga", 0.2398, 0.7364, 0.8555], ["O", 0.438, 0.0667, 0.7188], ["Ga", 0.4663, 0.9225, 0.9019], ["O", 0.2092, 0.0627, 0.8662], ["O", 0.8655, 0.6839, 0.9646], ["O", 0.9806, 0.5147, 0.7056], ["O", 0.9938, 0.3329, 0.662], ["O", 0.511, 0.5127, 0.9668], ["Ga", 0.6171, 0.4377, 0.8913], ["O", 0.1426, 0.3393, 0.6167], ["O", 0.3379, 0.6795, 0.6152], ["Si", 0.5998, 0.2038, 0.7248], ["O", 0.5059, 0.9961, 0.6149], ["Ga", 0.8776, 0.0451, 0.8489], ["O", 0.8731, 0.8428, 0.7677], ["O", 0.6461, 0.9859, 0.9124], ["O", 0.98, 0.497, 0.9653], ["O", 0.3329, 0.1817, 0.6183], ["O", 0.0278, 0.8307, 0.666], ["Si", 0.4963, 0.3675, 0.7598], ["Ga", 0.0981, 0.7129, 0.691], ["Si", 0.8324, 0.5032, 0.6264], ["O", 0.9618, 0.3697, 0.7627], ["O", 0.3097, 0.7425, 0.896], ["O", 0.812, 0.0363, 0.6629], ["O", 0.6471, 0.8252, 0.6154], ["Ga", 0.4749, 0.179, 0.9426], ["O", 0.2651, 0.5499, 0.8626], ["Ga", 0.6616, 0.9892, 0.6359], ["O", 0.8007, 0.9061, 0.8179], ["Si", 0.7988, 0.9217, 0.7837], ["O", 0.303, 0.6554, 0.9652], ["O", 0.2932, 0.7429, 0.8188], ["Si", 0.0114, 0.8455, 0.9505], ["Ga", 0.1609, 0.493, 0.6477], ["O", 0.5017, 0.5858, 0.7111], ["O", 0.5715, 0.2867, 0.8683], ["O", 0.7506, 0.1096, 0.8515], ["Ga", 0.4906, 0.8264, 0.746], ["O", 0.6915, 0.357, 0.614], ["O", 0.147, 0.8389, 0.9657], ["Ga", 0.1448, 0.4991, 0.9491], ["O", 0.374, 0.8765, 0.7671], ["O", 0.3531, 0.3633, 0.7459], ["Ga", 0.8588, 0.3731, 0.68], ["O", 0.0821, 0.7482, 0.8618], ["Si", 0.8438, 0.2032, 0.7555], ["Ga", 0.0361, 0.869, 0.8788], ["O", 0.831, 0.5016, 0.6597], ["O", 0.7636, 0.6299, 0.7039], ["O", 0.3425, 0.3251, 0.8475], ["O", 0.6033, 0.5286, 0.771], ["O", 0.5734, 0.8335, 0.859], ["O", 0.0559, 0.1907, 0.8534], ["O", 0.1721, 0.1282, 0.8107], ["Ga", 0.496, 0.662, 0.6384], ["O", 0.8326, 0.6474, 0.6144], ["O", 0.9922, 0.9725, 0.9658], ["O", 0.5099, 0.3987, 0.6737]]}, "structure_after_r2scan": {"lattice_angstrom": [[9.228, 5.328, 0.0], [-9.228, 5.328, 0.0], [0.0, 0.0, 47.183]], "sites_fractional": [["Si", 0.9983, 0.4987, 0.5791], ["Si", 0.1695, 0.8367, 0.5813], ["Si", 0.9991, 0.002, 0.5821], ["Si", 0.1635, 0.3332, 0.581], ["Si", 0.3332, 0.6658, 0.5799], ["Si", 0.3349, 0.1677, 0.583], ["Si", 0.4988, 0.4971, 0.5813], ["Si", 0.6641, 0.828, 0.5798], ["Si", 0.5005, 0.9985, 0.5805], ["Si", 0.6685, 0.3334, 0.5798], ["Si", 0.8339, 0.6631, 0.5806], ["Si", 0.8299, 0.1621, 0.5812], ["C", 0.1666, 0.6672, 0.5678], ["C", 0.3351, 0.0021, 0.5679], ["C", 0.1675, 0.1675, 0.5685], ["C", 0.3321, 0.4984, 0.5678], ["C", 0.4994, 0.8314, 0.5668], ["C", 0.5, 0.3321, 0.5682], ["C", 0.6666, 0.6634, 0.5679], ["C", 0.8313, 0.997, 0.5676], ["C", 0.6661, 0.1654, 0.5676], ["C", 0.8336, 0.4994, 0.5658], ["C", 0.0001, 0.8341, 0.5689], ["C", 0.9968, 0.3304, 0.5676], ["Si", 0.1667, 0.6671, 0.5275], ["Si", 0.3338, 0.0009, 0.5278], ["Si", 0.1671, 0.1668, 0.5281], ["Si", 0.333, 0.4994, 0.5276], ["Si", 0.4998, 0.833, 0.5272], ["Si", 0.4995, 0.3327, 0.5279], ["Si", 0.6667, 0.6659, 0.5276], ["Si", 0.8331, 0.9994, 0.5276], ["Si", 0.6666, 0.1663, 0.5275], ["Si", 0.8333, 0.5, 0.5267], ["Si", 0.0, 0.8337, 0.5281], ["Si", 0.999, 0.3322, 0.5275], ["C", 0.1667, 0.5, 0.5142], ["C", 0.3333, 0.8333, 0.5142], ["C", 0.1667, 1.0, 0.5142], ["C", 0.3333, 0.3333, 0.5142], ["C", 0.5, 0.6667, 0.5142], ["C", 0.5, 0.1667, 0.5142], ["C", 0.6667, 0.5, 0.5142], ["C", 0.8333, 0.8333, 0.5142], ["C", 0.6667, 1.0, 0.5142], ["C", 0.8333, 0.3333, 0.5142], ["C", 0.0, 0.6667, 0.5142], ["C", 0.0, 0.1667, 0.5142], ["Si", 0.1667, 0.5, 0.4741], ["Si", 0.3333, 0.8333, 0.4741], ["Si", 0.1667, 1.0, 0.4741], ["Si", 0.3333, 0.3333, 0.4741], ["Si", 0.5, 0.6667, 0.4741], ["Si", 0.5, 0.1667, 0.4741], ["Si", 0.6667, 0.5, 0.4741], ["Si", 0.8333, 0.8333, 0.4741], ["Si", 0.6667, 1.0, 0.4741], ["Si", 0.8333, 0.3333, 0.4741], ["Si", 0.0, 0.6667, 0.4741], ["Si", 0.0, 0.1667, 0.4741], ["C", 0.1667, 0.6667, 0.4607], ["C", 0.3333, 0.0, 0.4607], ["C", 0.1667, 0.1667, 0.4607], ["C", 0.3333, 0.5, 0.4607], ["C", 0.5, 0.8333, 0.4607], ["C", 0.5, 0.3333, 0.4607], ["C", 0.6667, 0.6667, 0.4607], ["C", 0.8333, 0.0, 0.4607], ["C", 0.6667, 0.1667, 0.4607], ["C", 0.8333, 0.5, 0.4607], ["C", 0.0, 0.8333, 0.4607], ["C", 0.0, 0.3333, 0.4607], ["Si", 0.1667, 0.6667, 0.4207], ["Si", 0.3333, 0.0, 0.4207], ["Si", 0.1667, 0.1667, 0.4207], ["Si", 0.3333, 0.5, 0.4207], ["Si", 0.5, 0.8333, 0.4207], ["Si", 0.5, 0.3333, 0.4207], ["Si", 0.6667, 0.6667, 0.4207], ["Si", 0.8333, 0.0, 0.4207], ["Si", 0.6667, 0.1667, 0.4207], ["Si", 0.8333, 0.5, 0.4207], ["Si", 0.0, 0.8333, 0.4207], ["Si", 0.0, 0.3333, 0.4207], ["C", 1.0, 0.5, 0.4075], ["C", 0.1667, 0.8333, 0.4075], ["C", 0.0, 0.0, 0.4075], ["C", 0.1667, 0.3333, 0.4075], ["C", 0.3333, 0.6667, 0.4075], ["C", 0.3333, 0.1667, 0.4075], ["C", 0.5, 0.5, 0.4075], ["C", 0.6667, 0.8333, 0.4075], ["C", 0.5, 1.0, 0.4075], ["C", 0.6667, 0.3333, 0.4075], ["C", 0.8333, 0.6667, 0.4075], ["C", 0.8333, 0.1667, 0.4075], ["Si", 1.0, 0.5, 0.3674], ["Si", 0.1667, 0.8333, 0.3674], ["Si", 0.0, 0.0, 0.3674], ["Si", 0.1667, 0.3333, 0.3674], ["Si", 0.3333, 0.6667, 0.3674], ["Si", 0.3333, 0.1667, 0.3674], ["Si", 0.5, 0.5, 0.3674], ["Si", 0.6667, 0.8333, 0.3674], ["Si", 0.5, 1.0, 0.3674], ["Si", 0.6667, 0.3333, 0.3674], ["Si", 0.8333, 0.6667, 0.3674], ["Si", 0.8333, 0.1667, 0.3674], ["C", 0.1667, 0.6667, 0.354], ["C", 0.3333, 0.0, 0.354], ["C", 0.1667, 0.1667, 0.354], ["C", 0.3333, 0.5, 0.354], ["C", 0.5, 0.8333, 0.354], ["C", 0.5, 0.3333, 0.354], ["C", 0.6667, 0.6667, 0.354], ["C", 0.8333, 0.0, 0.354], ["C", 0.6667, 0.1667, 0.354], ["C", 0.8333, 0.5, 0.354], ["C", 0.0, 0.8333, 0.354], ["C", 0.0, 0.3333, 0.354], ["H", 0.1667, 0.6667, 0.3313], ["H", 0.3333, 0.0, 0.3313], ["H", 0.1667, 0.1667, 0.3313], ["H", 0.3333, 0.5, 0.3313], ["H", 0.5, 0.8333, 0.3313], ["H", 0.5, 0.3333, 0.3313], ["H", 0.6667, 0.6667, 0.3313], ["H", 0.8333, 0.0, 0.3313], ["H", 0.6667, 0.1667, 0.3313], ["H", 0.8333, 0.5, 0.3313], ["H", 0.0, 0.8333, 0.3313], ["H", 0.0, 0.3333, 0.3313], ["Si", 0.9965, 0.4998, 0.001], ["Si", 0.1657, 0.8337, 0.0005], ["Si", 0.9975, 0.996, 1.0], ["Si", 0.1713, 0.3346, 0.9996], ["Si", 0.3297, 0.6644, 0.999], ["Si", 0.3334, 0.1684, 0.9999], ["Si", 0.5017, 0.5015, 0.0002], ["Si", 0.666, 0.8338, 0.9996], ["Si", 0.5019, 0.0036, 0.9996], ["Si", 0.6646, 0.3316, 0.0005], ["Si", 0.8363, 0.6697, 0.0008], ["Si", 0.835, 0.167, 0.9997], ["C", 0.1644, 0.6666, 0.0132], ["C", 0.3338, 0.0009, 0.0125], ["C", 0.1652, 0.1654, 0.0123], ["C", 0.3347, 0.501, 0.0136], ["C", 0.4974, 0.8333, 0.0122], ["C", 0.4996, 0.3329, 0.0137], ["C", 0.669, 0.6685, 0.0128], ["C", 0.8342, 0.0003, 0.0133], ["C", 0.6682, 0.1676, 0.0136], ["C", 0.831, 0.5001, 0.0132], ["C", 0.0004, 0.8333, 0.0145], ["C", 0.0025, 0.3348, 0.0125], ["Si", 0.1664, 0.6666, 0.0533], ["Si", 0.3337, 0.0002, 0.0531], ["Si", 0.1663, 0.1665, 0.053], ["Si", 0.3335, 0.5002, 0.0532], ["Si", 0.4992, 0.8332, 0.0527], ["Si", 0.4997, 0.3329, 0.0534], ["Si", 0.6673, 0.6672, 0.0531], ["Si", 0.8335, 1.0, 0.0531], ["Si", 0.6667, 0.1665, 0.0533], ["Si", 0.8327, 0.5, 0.0535], ["Si", 0.9997, 0.8332, 0.0538], ["Si", 0.0008, 0.3335, 0.0531], ["C", 0.1667, 0.5, 0.0666], ["C", 0.3333, 0.8333, 0.0666], ["C", 0.1667, 1.0, 0.0666], ["C", 0.3333, 0.3333, 0.0666], ["C", 0.5, 0.6667, 0.0666], ["C", 0.5, 0.1667, 0.0666], ["C", 0.6667, 0.5, 0.0666], ["C", 0.8333, 0.8333, 0.0666], ["C", 0.6667, 1.0, 0.0666], ["C", 0.8333, 0.3333, 0.0666], ["C", 0.0, 0.6667, 0.0666], ["C", 0.0, 0.1667, 0.0666], ["Si", 0.1667, 0.5, 0.1067], ["Si", 0.3333, 0.8333, 0.1067], ["Si", 0.1667, 1.0, 0.1067], ["Si", 0.3333, 0.3333, 0.1067], ["Si", 0.5, 0.6667, 0.1067], ["Si", 0.5, 0.1667, 0.1067], ["Si", 0.6667, 0.5, 0.1067], ["Si", 0.8333, 0.8333, 0.1067], ["Si", 0.6667, 1.0, 0.1067], ["Si", 0.8333, 0.3333, 0.1067], ["Si", 0.0, 0.6667, 0.1067], ["Si", 0.0, 0.1667, 0.1067], ["C", 0.1667, 0.6667, 0.1201], ["C", 0.3333, 0.0, 0.1201], ["C", 0.1667, 0.1667, 0.1201], ["C", 0.3333, 0.5, 0.1201], ["C", 0.5, 0.8333, 0.1201], ["C", 0.5, 0.3333, 0.1201], ["C", 0.6667, 0.6667, 0.1201], ["C", 0.8333, 0.0, 0.1201], ["C", 0.6667, 0.1667, 0.1201], ["C", 0.8333, 0.5, 0.1201], ["C", 0.0, 0.8333, 0.1201], ["C", 0.0, 0.3333, 0.1201], ["Si", 0.1667, 0.6667, 0.1601], ["Si", 0.3333, 0.0, 0.1601], ["Si", 0.1667, 0.1667, 0.1601], ["Si", 0.3333, 0.5, 0.1601], ["Si", 0.5, 0.8333, 0.1601], ["Si", 0.5, 0.3333, 0.1601], ["Si", 0.6667, 0.6667, 0.1601], ["Si", 0.8333, 0.0, 0.1601], ["Si", 0.6667, 0.1667, 0.1601], ["Si", 0.8333, 0.5, 0.1601], ["Si", 0.0, 0.8333, 0.1601], ["Si", 0.0, 0.3333, 0.1601], ["C", 1.0, 0.5, 0.1733], ["C", 0.1667, 0.8333, 0.1733], ["C", 0.0, 0.0, 0.1733], ["C", 0.1667, 0.3333, 0.1733], ["C", 0.3333, 0.6667, 0.1733], ["C", 0.3333, 0.1667, 0.1733], ["C", 0.5, 0.5, 0.1733], ["C", 0.6667, 0.8333, 0.1733], ["C", 0.5, 1.0, 0.1733], ["C", 0.6667, 0.3333, 0.1733], ["C", 0.8333, 0.6667, 0.1733], ["C", 0.8333, 0.1667, 0.1733], ["Si", 1.0, 0.5, 0.2135], ["Si", 0.1667, 0.8333, 0.2135], ["Si", 0.0, 0.0, 0.2135], ["Si", 0.1667, 0.3333, 0.2135], ["Si", 0.3333, 0.6667, 0.2135], ["Si", 0.3333, 0.1667, 0.2135], ["Si", 0.5, 0.5, 0.2135], ["Si", 0.6667, 0.8333, 0.2135], ["Si", 0.5, 1.0, 0.2135], ["Si", 0.6667, 0.3333, 0.2135], ["Si", 0.8333, 0.6667, 0.2135], ["Si", 0.8333, 0.1667, 0.2135], ["C", 0.1667, 0.6667, 0.2268], ["C", 0.3333, 0.0, 0.2268], ["C", 0.1667, 0.1667, 0.2268], ["C", 0.3333, 0.5, 0.2268], ["C", 0.5, 0.8333, 0.2268], ["C", 0.5, 0.3333, 0.2268], ["C", 0.6667, 0.6667, 0.2268], ["C", 0.8333, 0.0, 0.2268], ["C", 0.6667, 0.1667, 0.2268], ["C", 0.8333, 0.5, 0.2268], ["C", 0.0, 0.8333, 0.2268], ["C", 0.0, 0.3333, 0.2268], ["H", 0.1667, 0.6667, 0.2495], ["H", 0.3333, 0.0, 0.2495], ["H", 0.1667, 0.1667, 0.2495], ["H", 0.3333, 0.5, 0.2495], ["H", 0.5, 0.8333, 0.2495], ["H", 0.5, 0.3333, 0.2495], ["H", 0.6667, 0.6667, 0.2495], ["H", 0.8333, 0.0, 0.2495], ["H", 0.6667, 0.1667, 0.2495], ["H", 0.8333, 0.5, 0.2495], ["H", 0.0, 0.8333, 0.2495], ["H", 0.0, 0.3333, 0.2495], ["O", 0.1898, 0.852, 0.6158], ["O", 0.6882, 0.126, 0.7521], ["O", 0.592, 0.5434, 0.8712], ["O", 0.1082, 0.4662, 0.9128], ["O", 0.1845, 0.1714, 0.6586], ["Si", 0.5974, 0.9426, 0.845], ["O", 0.5504, 0.9277, 0.8117], ["Ga", 0.4147, 0.0967, 0.8748], ["O", 0.4943, 0.4969, 0.616], ["O", 0.329, 0.9496, 0.6647], ["O", 0.5236, 0.5893, 0.8217], ["O", 0.8778, 0.8369, 0.865], ["Ga", 0.8568, 0.8343, 0.666], ["Ga", 0.3795, 0.3742, 0.9419], ["O", 0.6297, 0.7859, 0.7701], ["O", 0.3385, 0.1779, 0.9649], ["O", 0.3233, 0.9602, 0.8091], ["Ga", 0.0519, 0.3676, 0.7289], ["O", 0.8645, 0.8783, 0.7051], ["O", 0.3072, 0.7559, 0.7145], ["O", 0.9117, 0.156, 0.7242], ["O", 0.8617, 0.0421, 0.7763], ["Si", 0.6184, 0.5437, 0.6882], ["O", 0.5167, 0.0246, 0.9643], ["O", 0.1791, 0.6474, 0.66], ["O", 0.3891, 0.5764, 0.7555], ["O", 0.1851, 0.3446, 0.9642], ["O", 0.7948, 0.5025, 0.9099], ["O", 0.2137, 0.9885, 0.7606], ["O", 0.0218, 0.8411, 0.9174], ["Ga", 0.4441, 0.9063, 0.6902], ["Ga", 0.2646, 0.8841, 0.7387], ["Ga", 0.6878, 0.0029, 0.9486], ["O", 0.3426, 0.4963, 0.657], ["Ga", 0.013, 0.1637, 0.6408], ["O", 0.9833, 0.4974, 0.6141], ["O", 0.6644, 0.6763, 0.6636], ["Ga", 0.323, 0.8191, 0.637], ["Si", 0.2901, 0.0657, 0.7897], ["O", 0.6092, 0.3076, 0.736], ["Si", 0.2637, 0.533, 0.8977], ["O", 0.4652, 0.9511, 0.8628], ["Ga", 0.3696, 0.3331, 0.6469], ["O", 0.8336, 0.1635, 0.9653], ["Ga", 0.4146, 0.4784, 0.8519], ["O", 0.4783, 0.3034, 0.9201], ["Ga", 0.7873, 0.9966, 0.7025], ["O", 0.9999, 0.0134, 0.6166], ["O", 0.359, 0.4757, 0.9126], ["Si", 0.383, 0.852, 0.8019], ["Ga", 0.8919, 0.7495, 0.7271], ["O", 0.0761, 0.7695, 0.7208], ["Ga", 0.5281, 0.5947, 0.784], ["O", 0.3968, 0.0173, 0.9118], ["Ga", 0.1912, 0.0007, 0.6464], ["Si", 0.3699, 0.4635, 0.729], ["O", 0.5044, 0.8389, 0.6579], ["Ga", 0.8186, 0.4874, 0.946], ["O", 0.2201, 0.4149, 0.7137], ["O", 0.6679, 0.334, 0.9653], ["O", 0.4454, 0.21, 0.7832], ["O", 0.7052, 0.1903, 0.6962], ["Ga", 0.6903, 0.7105, 0.8488], ["O", 0.6662, 0.8409, 0.9656], ["O", 0.5942, 0.8932, 0.7136], ["O", 0.822, 0.1431, 0.6162], ["Si", 0.1997, 0.142, 0.8434], ["Ga", 0.2377, 0.6872, 0.8552], ["O", 0.4479, 0.0358, 0.7195], ["Ga", 0.47, 0.8944, 0.9018], ["O", 0.216, 0.024, 0.8648], ["O", 0.8667, 0.6781, 0.9644], ["O", 0.9895, 0.4714, 0.7081], ["O", 0.0017, 0.3145, 0.6616], ["O", 0.5087, 0.5038, 0.9663], ["Ga", 0.6227, 0.4083, 0.8913], ["O", 0.1481, 0.3357, 0.616], ["O", 0.3346, 0.6675, 0.6152], ["Si", 0.6135, 0.1669, 0.7258], ["O", 0.5066, 0.9864, 0.6152], ["Ga", 0.8831, 0.9983, 0.8459], ["O", 0.8801, 0.8013, 0.7633], ["O", 0.6526, 0.9781, 0.9122], ["O", 0.9838, 0.4934, 0.9652], ["O", 0.3394, 0.1725, 0.618], ["O", 0.0256, 0.8466, 0.6606], ["Si", 0.5123, 0.3339, 0.7591], ["Ga", 0.1183, 0.6612, 0.6958], ["Si", 0.8362, 0.4937, 0.6274], ["O", 0.9744, 0.3259, 0.7644], ["O", 0.3248, 0.7101, 0.8954], ["O", 0.8193, 0.003, 0.6621], ["O", 0.6515, 0.8164, 0.6151], ["Ga", 0.4667, 0.1487, 0.9419], ["O", 0.2614, 0.511, 0.8629], ["Ga", 0.6653, 0.9795, 0.6344], ["O", 0.8024, 0.8503, 0.8153], ["Si", 0.802, 0.8706, 0.7809], ["O", 0.3034, 0.6488, 0.9649], ["O", 0.2901, 0.7018, 0.8185], ["Si", 0.0117, 0.8379, 0.9505], ["Ga", 0.1677, 0.4787, 0.6457], ["O", 0.5082, 0.5654, 0.7096], ["O", 0.5807, 0.2563, 0.8688], ["O", 0.762, 0.0696, 0.8477], ["Ga", 0.4845, 0.7778, 0.7437], ["O", 0.6941, 0.3512, 0.6143], ["O", 0.1494, 0.8366, 0.9657], ["Ga", 0.1461, 0.4882, 0.9498], ["O", 0.3768, 0.8342, 0.7668], ["O", 0.3741, 0.3271, 0.7425], ["Ga", 0.8643, 0.3487, 0.6801], ["O", 0.0892, 0.7102, 0.8639], ["Si", 0.8535, 0.1613, 0.7572], ["Ga", 0.0424, 0.8347, 0.8789], ["O", 0.84, 0.4804, 0.6607], ["O", 0.7631, 0.588, 0.7063], ["O", 0.3454, 0.2894, 0.8492], ["O", 0.609, 0.4926, 0.7719], ["O", 0.5843, 0.7976, 0.8589], ["O", 0.0582, 0.1473, 0.8516], ["O", 0.1878, 0.0993, 0.8099], ["Ga", 0.505, 0.6541, 0.6395], ["O", 0.8342, 0.6372, 0.6152], ["O", 0.9933, 0.9666, 0.9653], ["O", 0.526, 0.3907, 0.6718]]}, "definitions": "The barrier for holes is the channel's valence edge less the insulator's, and that for electrons is the insulator's conduction edge less the channel's. By our own rule, the glass's valence edge passes over one filled level for every 20 anions, which in oxides usually puts it 0.2 to 0.7 eV under the highest, and with nitrogen can put it further. Its conduction edge passes over up to as many empty levels that are spread over fewer than ten atoms.", "run_times": ["r²SCAN and HSE06 on the channel's crystal (8 atoms): 8 s on 16 vCPUs (Intel Xeon).", "melt, quench and vibrations of the glass with PET-MAD, 6 runs (122 atoms): 1,129 to 1,487 s each on 4 vCPUs (Intel Xeon).", "r²SCAN relaxation of the glass in the DFT code, 6 runs (122 atoms): 143 to 1,063 s each on 16 vCPUs (AMD EPYC, Intel Xeon).", "levels of the glass in the DFT code, once with HSE06 and twice with dielectric-dependent PBE0, 6 runs (122 atoms): 358 to 1,308 s each on 16 vCPUs (AMD EPYC, Intel Xeon).", "melt and quench of the insulator on the channel with PET-MAD, 10 runs (294 atoms): 701 to 1,653 s each on 16 vCPUs (AMD EPYC, Intel Xeon).", "r²SCAN relaxation of the stack in the DFT code, 10 runs (390 atoms): 196 to 499 s each on 16 vCPUs (AMD EPYC, Intel Xeon)."]}